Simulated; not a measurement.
{"formula": "Cu2CoGeSe4", "space_group": "Pmn2_1", "property": "Bader charges", "method": {"name": "r²SCAN, with Bader's analysis of the density", "program": "our DFT code", "known_error": "In our tests on over 100 crystals, our DFT code's and VASP's mean charges of an element differed by 0.01 e in the median, and by about 0.3 e at most, in perchlorates, where our DFT code's match a calculation with all the electrons."}, "notes": ["A Bader charge is not an oxidation state: in a salt it's usually smaller, and in an alloy it also counts how the atoms share the space.", "Our own script averages the atoms' charges, and gives any maximum of the density on a bond between two like atoms of a non-metal or metalloid to those atoms.", "The remaining notes are on the crystal's structure and ground state.", "r²SCAN can choose the wrong magnetic order, or give one to a crystal that really has none."], "caution": "The crystal's structure or ground state is in some doubt; see the notes after the results.", "structure": {"cell": {"a": 7.801, "b": 6.772, "c": 6.475}, "sites": [["Cu", "4b", 0.2513, 0.173, 0], ["Co", "2a", 0, 0.6598, 0.011], ["Ge", "2a", 0, 0.3339, 0.5075], ["Se", "2a", 0, 0.3284, 0.1345], ["Se", "2a", 0, 0.6646, 0.6366], ["Se", "4b", 0.2495, 0.8396, 0.1311]], "relaxed_in": "r²SCAN", "starting_structure": "a calculated one from the Materials Project"}, "values": {"mean_charges_e": {"Cu": 0.43, "Co": 0.78, "Ge": 0.96, "Se": -0.65}, "mean_basin_volumes_Å3": {"Cu": 15.0, "Co": 14.4, "Ge": 16.4, "Se": 27.5}}, "ground_state": {"method": "r²SCAN", "program": "our DFT code", "energy_above_hull_meV_per_atom": 20, "magnetic_order": "antiferromagnetic"}, "notes_on_the_results": {"notes": ["The remaining notes are on the crystal's structure and ground state.", "Another structure of this formula, one from the Materials Project in space group I-4, lies 17 meV per atom below the crystal.", "Without a U, the gap in r²SCAN of a compound with moments on an open d shell can be several times too narrow."]}, "run_times": {"this_property": ["Our DFT code, r²SCAN single point with Bader charges (32 atoms, 64 k-points, spin-polarised): 6.6 min on 16 vCPUs (Intel Xeon)."]}}